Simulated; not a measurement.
{"material": "VB2", "space_group": "P6/mmm (191)", "method": "Plane-wave PAW DFT in our DFT code, on a perfect, fully ordered crystal, which may really be disordered, or stable only at another pressure or temperature. The main method, r²SCAN, relaxed it at 0 K within its space group, and searched its primitive cell for a lower electronic or magnetic state. Its Fermi surface is in r²SCAN, PBEsol, LAK (the meta-GGA of Lebeda, Aschebrock and Kümmel) and HSE06, all from that structure and any moments, with no further search. Spin–orbit coupling is left out unless it's named. The interpolated bands were cut into sheets at a row of energies, for a thermal mean at 295 K, and Chambers's formula was summed over the electrons' semiclassical orbits on them, without magnetic breakdown. Except in any section on phonons, the scattering isn't calculated. Every state is assumed to have either the same mean free path λ or the same relaxation time, whose size then cancels from the weak-field Hall coefficient.", "definitions": "The Hall tensor R is that of E = (R B) × J, and is negative for electrons. Its mean is a third of its trace. The Hall density is 1/|eR|, from that mean, and counts the carriers only for a single round pocket. ρλ is the resistivity times an equal path, and its mean is that of the mean conductivity. The Hall mobility is the size of the mean R over the mean resistivity, so in an anisotropic metal it mixes directions. It's left out where the anisotropy is extreme, or puts it above the mobility for every choice of axes. The ballistic conductance is per area of the named plane. x lies along a, y in the plane of a and b, and z at right angles to both.", "tests": "Our tests, as shares of a Hall tensor's largest component (or of 0.5e-10 m³/C, if that is more), for assumed scattering: in the main method, finer meshes and sheets moved about 4,000 metals' tensors at 0 K by a median 0.3%, about one in 100 by over 10%, and the worst by 56%. Our own sum over the triangles stands in for the orbits where the usual sheets failed, where ρλ differs over tenfold between directions, or where the tensors at 0 and 295 K lie very far apart. In PBEsol, VASP with BoltzTraP2 repeated 131 cells of up to 8 atoms within a median 2.5% for equal paths and 5% for equal times, though a tenth were over about 20% off, and the worst 73%. The finer settings moved the mean transverse magnetoresistance at 100 T nm by a median 0.3% of itself and up to 20%, where it's over 0.001%. HSE06's k-mesh is twice as coarse as the others', and neither it nor the phonons' meshes were tested.", "lab_check": "Our Hall coefficients missed their lab check, which was fixed beforehand for equal paths. In 15 nonmagnetic compounds at room temperature, two of them silicides and none an aluminide, the main method's differed from the measured ones by a median 59%, with one sign wrong, and 5 of 14 elements' signs were wrong too. For equal times the compounds' differed by 57%, with no sign wrong. With the phonons' own scattering they differed by 39%, with no sign wrong, in the 14 that gave a value. Most of the measurements are of films or were read off figures, and three doubtful ones were left out. Other studies of three of our worst misses, which we looked for only afterwards, differ from those used by up to tenfold and lie nearer to ours, so these figures may overstate our errors up to twofold.", "series": ["The B–V system: Hall coefficients", "Crystals in P6/mmm with 2 B and 1 X in the primitive cell: Hall coefficients"], "doubts": ["Some of these results are doubtful; see the notes after them."], "with_the_phonons'_scattering": {"method": "The linearised Boltzmann equation was solved at 295 K, at each functional's own 0 K lattice and without spin–orbit coupling, with harmonic phonons and their couplings from density-functional perturbation theory. It leaves out thermal expansion, anharmonicity, defects and all other scattering. The mean free path is ρλ over the resistivity, averaged over three axes.", "by_method": {"r²SCAN": {"Hall_coefficient_1e-10_m3_C": {"field along a": -0.137, "field along c": -0.556, "mean": -0.276}, "resistivity_uohm_cm": {"along a": 9.0, "along c": 6.29, "mean": 7.87}, "mean_free_path_nm": 9.17, "Hall_mobility_cm2_V_s": 3.5, "cell_lengths_A": [2.985, 2.985, 3.012]}, "PBEsol": {"Hall_coefficient_1e-10_m3_C": {"field along a": -0.273, "field along c": -0.524, "mean": -0.356}, "resistivity_uohm_cm": {"along a": 8.0, "along c": 6.01, "mean": 7.2}, "mean_free_path_nm": 9.79, "Hall_mobility_cm2_V_s": 4.9, "cell_lengths_A": [2.981, 2.981, 2.986]}, "RPBE": {"Hall_coefficient_1e-10_m3_C": {"field along a": -0.201, "field along c": -0.507, "mean": -0.303}, "resistivity_uohm_cm": {"along a": 9.58, "along c": 7.04, "mean": 8.55}, "mean_free_path_nm": 8.48, "Hall_mobility_cm2_V_s": 3.5, "cell_lengths_A": [3.012, 3.012, 3.048]}}, "the_resistivity's_lab_check": "This method missed its lab check. At room temperature the main method differed from the measured phonon-limited resistivities of 10 compounds by a factor of 1.6 on average (7 too low). Studies of one compound can differ by 70%. It differed from 16 less certain values, most of which include defects' resistance, by a factor of 1.9 on average (15 too low)."}, "Hall_coefficient_at_295_K_for_assumed_scattering_1e-10_m3_C": {"r²SCAN": {"equal_mean_free_paths": {"field along a": -0.215, "field along c": -0.19, "mean": -0.207}, "equal_relaxation_times": {"field along a": -1.08, "field along c": -1.11, "mean": -1.09}}, "PBEsol": {"equal_mean_free_paths": {"field along a": -0.422, "field along c": -0.299, "mean": -0.381}, "equal_relaxation_times": {"field along a": -1.05, "field along c": -1.02, "mean": -1.04}}, "LAK": {"equal_mean_free_paths": {"field along a": -0.273, "field along c": -0.196, "mean": -0.248}, "equal_relaxation_times": {"field along a": -1.12, "field along c": -1.09, "mean": -1.11}}, "HSE06": {"equal_mean_free_paths": {"field along a": 0.096, "field along c": -0.008, "mean": 0.061}, "equal_relaxation_times": {"field along a": -1.08, "field along c": -1.14, "mean": -1.1}}}, "its_mean_for_equal_paths": {"sign": "The methods disagree on its sign.", "range_across_methods_1e-10_m3_C": 0.442, "as_percent_of_their_mean_size": 200.0, "equal_times_give_the_opposite_sign_in": ["HSE06"]}, "from_that_mean": {"r²SCAN": {"sign": "as of electrons", "Hall_density_1e22_per_cm3": 30.2, "Hall_density_per_atom": 2.34, "Hall_mobility_for_each_nm_of_path_cm2_V_s": 0.285}, "PBEsol": {"sign": "as of electrons", "Hall_density_1e22_per_cm3": 16.4, "Hall_density_per_atom": 1.27, "Hall_mobility_for_each_nm_of_path_cm2_V_s": 0.535}, "LAK": {"sign": "as of electrons", "Hall_density_1e22_per_cm3": 25.2, "Hall_density_per_atom": 1.95, "Hall_mobility_for_each_nm_of_path_cm2_V_s": 0.345}}, "by_band_in_r²SCAN_for_equal_paths": {"about": "The bands near the Fermi level, upwards in energy, but for those with next to no part. Two that a screw axis sticks together on a face of the zone count as one.", "bands": [{"percent_of_the_conductivity": 88.3, "part_of_the_mean_Hall_coefficient_1e-10_m3_C": 0.421}, {"percent_of_the_conductivity": 8.7, "part_of_the_mean_Hall_coefficient_1e-10_m3_C": -0.478}, {"percent_of_the_conductivity": 3.0, "part_of_the_mean_Hall_coefficient_1e-10_m3_C": -0.15}]}, "magnetoresistance": {"about": "The rise of the resistivity in a field, in % and to no finer than 0.001, for equal paths. It depends only on the field times the path. A mean is over fields and currents along x, y and z. These values have no lab check.", "transverse_mean": {"r²SCAN": {"100 T nm": 0.37, "1000 T nm": 17.0}, "PBEsol": {"100 T nm": 0.36, "1000 T nm": 16.0}, "LAK": {"100 T nm": 0.38, "1000 T nm": 17.0}, "HSE06": {"100 T nm": 0.38, "1000 T nm": 18.0}}, "longitudinal_mean": {"r²SCAN": {"100 T nm": 0.17, "1000 T nm": 8.9}, "PBEsol": {"100 T nm": 0.17, "1000 T nm": 8.8}, "LAK": {"100 T nm": 0.17, "1000 T nm": 8.9}, "HSE06": {"100 T nm": 0.16, "1000 T nm": 7.9}}, "in_r²SCAN_at_100_T_nm": {"field along x": {"current along x": 0.21, "current along y": 0.38, "current along z": 0.24}, "field along y": {"current along x": 0.37, "current along y": 0.21, "current along z": 0.24}, "field along z": {"current along x": 0.5, "current along y": 0.5, "current along z": 0.11}}}, "Fermi_surface": {"r²SCAN": {"rho_lambda_1e-16_ohm_m2": {"along a": 7.98, "along c": 6.17, "mean": 7.27}, "mean_speed_1e5_m_s": 5.63, "ballistic_conductance_1e15_S_m2": {"(0001)": 1.17, "(10-10)": 0.978, "(11-20)": 0.981, "(10-11)": 1.04}}, "PBEsol": {"rho_lambda_1e-16_ohm_m2": {"along a": 7.66, "along c": 6.25, "mean": 7.12}, "mean_speed_1e5_m_s": 5.42, "ballistic_conductance_1e15_S_m2": {"(0001)": 1.17, "(10-10)": 1.01, "(11-20)": 1.02, "(10-11)": 1.06}}, "LAK": {"rho_lambda_1e-16_ohm_m2": {"along a": 7.87, "along c": 6.11, "mean": 7.18}, "mean_speed_1e5_m_s": 5.73, "ballistic_conductance_1e15_S_m2": {"(0001)": 1.18, "(10-10)": 0.991, "(11-20)": 0.994, "(10-11)": 1.05}}, "HSE06": {"rho_lambda_1e-16_ohm_m2": {"along a": 8.6, "along c": 6.19, "mean": 7.61}, "mean_speed_1e5_m_s": 6.84, "ballistic_conductance_1e15_S_m2": {"(0001)": 1.15, "(10-10)": 0.919, "(11-20)": 0.918, "(10-11)": 0.994}}}, "at_0_K": {"Hall_coefficient_1e-10_m3_C": {"r²SCAN": {"equal_mean_free_paths": {"field along a": -0.145, "field along c": -0.15, "mean": -0.147}, "equal_relaxation_times": {"field along a": -1.06, "field along c": -1.1, "mean": -1.07}}}, "largest_change_of_a_component_with_finer_meshes_and_sheets_in_r²SCAN": {"equal_mean_free_paths": {"1e-10_m3_C": 0.001, "percent_of_the_largest_component": 0.7}, "equal_relaxation_times": {"1e-10_m3_C": 0.001, "percent_of_the_largest_component": 0.1}}}, "copper_calculated_likewise": {"Hall_coefficient_at_295_K_1e-10_m3_C": {"with_the_phonons'_scattering": {"r²SCAN": -0.399, "PBEsol": -0.389, "RPBE": -0.477}, "equal_mean_free_paths": {"r²SCAN": -0.357, "PBEsol": -0.358, "LAK": -0.35, "HSE06": -0.375}, "equal_relaxation_times": {"r²SCAN": -0.452, "PBEsol": -0.453, "LAK": -0.444, "HSE06": -0.472}}, "transverse_magnetoresistance_at_100_T_nm_percent": {"r²SCAN": 0.027, "PBEsol": 0.027, "LAK": 0.027, "HSE06": 0.028}}, "structure_in_r²SCAN": {"conventional_cell": {"lengths_A": [2.9854, 2.9854, 3.0125], "angles_deg": [90.0, 90.0, 120.0]}, "primitive_vectors_A": [[2.9854, 0.0, 0.0], [-1.4927, 2.5855, 0.0], [0.0, 0.0, 3.0125]], "fractional_sites": [["V", 0.0, 0.0, 0.0], ["B", 0.3333, 0.6667, 0.5], ["B", 0.6667, 0.3333, 0.5]]}, "notes_on_the_results": {"doubts": ["In HSE06 the program warned of a possible lower state, with a gap or unpaired spins, though true metals can get that warning too. None was searched for.", "In r²SCAN its bands' parts of the mean Hall coefficient for equal paths nearly cancel, so unequal scattering could change even its sign."]}, "run_times": ["r²SCAN relaxation of the crystal, with a search for lower electronic states, in our DFT code (3 atoms): 34 s on 32 vCPUs (Intel Xeon).", "r²SCAN Fermi sheets at 295 K, with their orbits in a magnetic field, in our DFT code (3 atoms): 59 s on 16 vCPUs (AMD EPYC 9755).", "r²SCAN Fermi sheets at 0 K, with their orbits in a magnetic field, in our DFT code, 2 runs (3 atoms): 10 to 11 s each on 16 vCPUs (AMD EPYC, Intel Xeon).", "PBEsol Fermi sheets at 295 K, with their orbits in a magnetic field, in our DFT code (3 atoms): 38 s on 16 vCPUs (AMD EPYC 9755).", "LAK Fermi sheets at 295 K, with their orbits in a magnetic field, in our DFT code (3 atoms): 59 s on 16 vCPUs (AMD EPYC 9755).", "HSE06 Fermi sheets at 295 K, with their orbits in a magnetic field, in our DFT code (3 atoms): 55 s on 16 vCPUs (AMD EPYC 9755).", "r²SCAN phonons and their Hall coefficient, in our DFT code (3 atoms): 701 s on 32 vCPUs (AMD EPYC).", "PBEsol relaxation of the crystal, with a search for lower electronic states, in our DFT code (3 atoms): 20 s on 32 vCPUs (Intel Xeon).", "PBEsol phonons and their Hall coefficient, in our DFT code (3 atoms): 644 s on 32 vCPUs (Intel Xeon).", "RPBE relaxation of the crystal, with a search for lower electronic states, in our DFT code (3 atoms): 22 s on 32 vCPUs (Intel Xeon).", "RPBE phonons and their Hall coefficient, in our DFT code (3 atoms): 734 s on 32 vCPUs (Intel Xeon)."]}